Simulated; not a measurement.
{"formula": "C4H2N5O6Rb", "space_group": "Pc", "property": "infrared spectrum", "method": {"name": "r²SCAN+rVV10, from the harmonic vibrations at Γ and the Born charges, with the response to a field in r²SCAN", "program": "dft", "known_error": "In our tests of r²SCAN on 200 measured infrared and Raman lines of 41 crystals, half of the frequencies were within 1.6% and nine in ten within 7%, soft ones worst, but no intensity was compared with a measurement."}, "notes": ["By symmetry, the optical modes are 52A′ + 53A″, seen in both Raman and infrared spectra.", "Only a few kinds of bond are examined in naming a mode's motion, so it may also stretch others.", "The lines are at their harmonic, transverse frequencies. Stability away from Γ wasn't calculated. Intensities are areas, averaged over directions and for a mole of the formula as it's written. A relative one has the largest as 100. Brackets give the direction of the field that is absorbed. Only the main shares of the kinetic energy are given.", "The remaining notes are on the crystal's structure and ground state.", "The gap in r²SCAN+rVV10 is typically 20 to 30% too narrow, by our tests."], "caution": "Some of these results are doubtful; see the notes after them.", "structure": {"cell": {"a": 7.883, "b": 5.096, "c": 12.103, "beta": 119.73}, "sites": [["Rb", "2a", -0.0052, 0.2073, 0.001], ["C", "2a", 0.0474, 0.2539, 0.7171], ["C", "2a", 0.2156, 0.4119, 0.8086], ["C", "2a", 0.4372, 0.3053, 0.384], ["C", "2a", 0.5558, 0.4116, 0.6111], ["O", "2a", 0.0074, 0.0602, 0.7727], ["O", "2a", 0.3358, 0.1239, 0.6045], ["O", "2a", 0.6038, 0.1724, 0.7852], ["O", "2a", 0.7126, 0.2214, 0.1098], ["O", "2a", 0.8026, 0.4062, 0.2933], ["O", "2a", 0.9561, 0.3005, 0.6032], ["N", "2a", 0.2943, 0.375, 0.9324], ["N", "2a", 0.2977, 0.3926, 0.2742], ["N", "2a", 0.4374, 0.4428, 0.4804], ["N", "2a", 0.497, 0.2272, 0.6716], ["N", "2a", 0.6958, 0.4028, 0.1764], ["H", "2a", 0.5379, 0.1476, 0.3992], ["H", "2a", 0.8891, 0.0419, 0.2088]], "relaxed_in": "r²SCAN+rVV10", "starting_structure": "a measured one from the Crystallography Open Database"}, "values": {"infrared_active_lines": 105, "strongest_line_cm-1": 2866, "its_intensity_km_per_mol": 2379, "total_intensity_km_per_mol": 11646, "highest_polar_longitudinal_frequency_cm-1": 3254, "lines": [{"frequency_cm-1": 43, "symmetry": "A′ (⊥ b)", "relative_intensity": 0, "raman_active": true, "kinetic_energy": "Rb 44%, O 35%"}, {"frequency_cm-1": 44, "symmetry": "A″ (∥ b)", "relative_intensity": 0, "raman_active": true, "kinetic_energy": "O 37%, N 25%, Rb 25%"}, {"frequency_cm-1": 62, "symmetry": "A″ (∥ b)", "relative_intensity": 0, "raman_active": true, "kinetic_energy": "O 44%, Rb 30%, N 16%"}, {"frequency_cm-1": 72, "symmetry": "A′ (⊥ b)", "relative_intensity": 0, "raman_active": true, "kinetic_energy": "O 40%, Rb 37%, N 16%"}, {"frequency_cm-1": 78, "symmetry": "A″ (∥ b)", "relative_intensity": 0, "raman_active": true, "kinetic_energy": "Rb 41%, O 36%"}, {"frequency_cm-1": 79, "symmetry": "A′ (⊥ b)", "relative_intensity": 0, "raman_active": true, "kinetic_energy": "O 69%", "motion": "turns C₄H₂O₆N₅ groups"}, {"frequency_cm-1": 84, "symmetry": "A″ (∥ b)", "relative_intensity": 0, "raman_active": true, "kinetic_energy": "O 48%, Rb 30%"}, {"frequency_cm-1": 86, "symmetry": "A′ (⊥ b)", "relative_intensity": 0, "raman_active": true, "kinetic_energy": "O 50%, N 22%, Rb 16%"}, {"frequency_cm-1": 90, "symmetry": "A″ (∥ b)", "relative_intensity": 0, "raman_active": true, "kinetic_energy": "O 67%, N 22%", "motion": "bends C₄H₂O₆N₅ groups"}, {"frequency_cm-1": 94, "symmetry": "A″ (∥ b)", "relative_intensity": 0, "raman_active": true, "kinetic_energy": "Rb 32%, O 28%, N 22%"}, {"frequency_cm-1": 96, "symmetry": "A′ (⊥ b)", "relative_intensity": 0, "raman_active": true, "kinetic_energy": "O 43%, Rb 39%"}, {"frequency_cm-1": 99, "symmetry": "A″ (∥ b)", "relative_intensity": 0, "raman_active": true, "kinetic_energy": "O 57%, Rb 24%"}, {"frequency_cm-1": 103, "symmetry": "A′ (⊥ b)", "relative_intensity": 0, "raman_active": true, "kinetic_energy": "Rb 37%, O 36%, N 19%"}, {"frequency_cm-1": 114, "symmetry": "A′ (⊥ b)", "relative_intensity": 0, "raman_active": true, "kinetic_energy": "O 52%, N 25%, C 15%"}, {"frequency_cm-1": 116, "symmetry": "A″ (∥ b)", "relative_intensity": 0, "raman_active": true, "kinetic_energy": "O 56%, Rb 25%"}, {"frequency_cm-1": 118, "symmetry": "A″ (∥ b)", "relative_intensity": 0, "raman_active": true, "kinetic_energy": "O 32%, Rb 26%, N 24%"}, {"frequency_cm-1": 122, "symmetry": "A′ (⊥ b)", "relative_intensity": 0, "raman_active": true, "kinetic_energy": "O 80%", "motion": "bends C₄H₂O₆N₅ groups"}, {"frequency_cm-1": 127, "symmetry": "A″ (∥ b)", "relative_intensity": 0, "raman_active": true, "kinetic_energy": "O 74%", "motion": "bends C₄H₂O₆N₅ groups"}, {"frequency_cm-1": 129, "symmetry": "A′ (⊥ b)", "relative_intensity": 0, "raman_active": true, "kinetic_energy": "N 40%, O 39%, C 17%", "motion": "bends C₄H₂O₆N₅ groups"}, {"frequency_cm-1": 138, "symmetry": "A″ (∥ b)", "relative_intensity": 0, "raman_active": true, "kinetic_energy": "O 69%"}, {"frequency_cm-1": 139, "symmetry": "A′ (⊥ b)", "relative_intensity": 0, "raman_active": true, "kinetic_energy": "O 67%, Rb 16%", "motion": "bends C₄H₂O₆N₅ groups"}, {"frequency_cm-1": 142, "symmetry": "A″ (∥ b)", "relative_intensity": 0, "raman_active": true, "kinetic_energy": "O 41%, N 28%, C 19%"}, {"frequency_cm-1": 148, "symmetry": "A′ (⊥ b)", "relative_intensity": 0, "raman_active": true, "kinetic_energy": "O 59%, N 19%", "motion": "bends C₄H₂O₆N₅ groups"}, {"frequency_cm-1": 153, "symmetry": "A′ (⊥ b)", "relative_intensity": 1, "raman_active": true, "kinetic_energy": "O 53%, C 21%"}, {"frequency_cm-1": 154, "symmetry": "A″ (∥ b)", "relative_intensity": 0, "raman_active": true, "kinetic_energy": "O 54%, N 21%, C 19%", "motion": "bends C₄H₂O₆N₅ groups"}, {"frequency_cm-1": 165, "symmetry": "A″ (∥ b)", "relative_intensity": 0, "raman_active": true, "kinetic_energy": "O 79%", "motion": "bends C₄H₂O₆N₅ groups"}, {"frequency_cm-1": 175, "symmetry": "A′ (⊥ b)", "relative_intensity": 0, "raman_active": true, "kinetic_energy": "O 66%, C 19%", "motion": "bends C₄H₂O₆N₅ groups"}, {"frequency_cm-1": 220, "symmetry": "A′ (⊥ b)", "relative_intensity": 0, "raman_active": true, "kinetic_energy": "O 39%, N 32%, C 26%", "motion": "bends C₄H₂O₆N₅ groups"}, {"frequency_cm-1": 225, "symmetry": "A″ (∥ b)", "relative_intensity": 0, "raman_active": true, "kinetic_energy": "O 39%, N 32%, C 27%", "motion": "bends C₄H₂O₆N₅ groups"}, {"frequency_cm-1": 243, "symmetry": "A′ (⊥ b)", "relative_intensity": 0, "raman_active": true, "kinetic_energy": "O 65%, N 18%, C 15%", "motion": "bends C₄H₂O₆N₅ groups"}, {"frequency_cm-1": 243, "symmetry": "A″ (∥ b)", "relative_intensity": 0, "raman_active": true, "kinetic_energy": "O 56%, C 25%, N 17%", "motion": "bends C₄H₂O₆N₅ groups"}, {"frequency_cm-1": 260, "symmetry": "A′ (⊥ b)", "relative_intensity": 1, "raman_active": true, "kinetic_energy": "O 58%, C 21%, N 17%", "motion": "bends C₄H₂O₆N₅ groups"}, {"frequency_cm-1": 271, "symmetry": "A″ (∥ b)", "relative_intensity": 1, "raman_active": true, "kinetic_energy": "O 65%, N 19%", "motion": "bends C₄H₂O₆N₅ groups"}, {"frequency_cm-1": 371, "symmetry": "A″ (∥ b)", "relative_intensity": 0, "raman_active": true, "kinetic_energy": "O 72%", "motion": "bends C₄H₂O₆N₅ groups"}, {"frequency_cm-1": 375, "symmetry": "A′ (⊥ b)", "relative_intensity": 0, "raman_active": true, "kinetic_energy": "O 72%", "motion": "bends C₄H₂O₆N₅ groups"}, {"frequency_cm-1": 389, "symmetry": "A″ (∥ b)", "relative_intensity": 0, "raman_active": true, "kinetic_energy": "O 42%, N 38%, C 18%", "motion": "bends C₄H₂O₆N₅ groups"}, {"frequency_cm-1": 390, "symmetry": "A′ (⊥ b)", "relative_intensity": 0, "raman_active": true, "kinetic_energy": "O 41%, N 37%, C 18%", "motion": "bends C₄H₂O₆N₅ groups"}, {"frequency_cm-1": 433, "symmetry": "A″ (∥ b)", "relative_intensity": 0, "raman_active": true, "kinetic_energy": "O 41%, C 30%, N 26%", "motion": "bends C₄H₂O₆N₅ groups"}, {"frequency_cm-1": 443, "symmetry": "A′ (⊥ b)", "relative_intensity": 0, "raman_active": true, "kinetic_energy": "O 47%, N 30%, C 20%", "motion": "bends C₄H₂O₆N₅ groups"}, {"frequency_cm-1": 447, "symmetry": "A′ (⊥ b)", "relative_intensity": 1, "raman_active": true, "kinetic_energy": "O 59%, N 24%", "motion": "bends C₄H₂O₆N₅ groups"}, {"frequency_cm-1": 449, "symmetry": "A″ (∥ b)", "relative_intensity": 0, "raman_active": true, "kinetic_energy": "O 64%, N 25%", "motion": "bends C₄H₂O₆N₅ groups"}, {"frequency_cm-1": 481, "symmetry": "A′ (⊥ b)", "relative_intensity": 0, "raman_active": true, "kinetic_energy": "O 49%, C 25%, N 22%", "motion": "bends C₄H₂O₆N₅ groups"}, {"frequency_cm-1": 497, "symmetry": "A″ (∥ b)", "relative_intensity": 0, "raman_active": true, "kinetic_energy": "O 49%, N 27%, C 18%", "motion": "bends C₄H₂O₆N₅ groups"}, {"frequency_cm-1": 520, "symmetry": "A″ (∥ b)", "relative_intensity": 2, "raman_active": true, "kinetic_energy": "O 65%, N 17%, C 16%", "motion": "bends C₄H₂O₆N₅ groups"}, {"frequency_cm-1": 524, "symmetry": "A′ (⊥ b)", "relative_intensity": 0, "raman_active": true, "kinetic_energy": "O 66%, N 21%", "motion": "bends C₄H₂O₆N₅ groups"}, {"frequency_cm-1": 575, "symmetry": "A′ (⊥ b)", "relative_intensity": 0, "raman_active": true, "kinetic_energy": "N 44%, O 31%, C 23%", "motion": "bends C₄H₂O₆N₅ groups"}, {"frequency_cm-1": 577, "symmetry": "A″ (∥ b)", "relative_intensity": 1, "raman_active": true, "kinetic_energy": "N 44%, O 31%, C 23%", "motion": "bends C₄H₂O₆N₅ groups"}, {"frequency_cm-1": 671, "symmetry": "A″ (∥ b)", "relative_intensity": 0, "raman_active": true, "kinetic_energy": "N 42%, C 40%", "motion": "bends C₄H₂O₆N₅ groups"}, {"frequency_cm-1": 673, "symmetry": "A′ (⊥ b)", "relative_intensity": 2, "raman_active": true, "kinetic_energy": "N 44%, C 38%", "motion": "bends C₄H₂O₆N₅ groups"}, {"frequency_cm-1": 684, "symmetry": "A″ (∥ b)", "relative_intensity": 0, "raman_active": true, "kinetic_energy": "N 66%, C 24%", "motion": "bends C₄H₂O₆N₅ groups"}, {"frequency_cm-1": 685, "symmetry": "A′ (⊥ b)", "relative_intensity": 1, "raman_active": true, "kinetic_energy": "N 62%, C 28%", "motion": "bends C₄H₂O₆N₅ groups"}, {"frequency_cm-1": 740, "symmetry": "A′ (⊥ b)", "relative_intensity": 0, "raman_active": true, "kinetic_energy": "N 79%, O 17%", "motion": "bends C₄H₂O₆N₅ groups"}, {"frequency_cm-1": 741, "symmetry": "A″ (∥ b)", "relative_intensity": 3, "raman_active": true, "kinetic_energy": "N 73%, O 17%", "motion": "bends C₄H₂O₆N₅ groups"}, {"frequency_cm-1": 742, "symmetry": "A′ (⊥ b)", "relative_intensity": 0, "raman_active": true, "kinetic_energy": "N 67%, C 19%", "motion": "bends C₄H₂O₆N₅ groups"}, {"frequency_cm-1": 745, "symmetry": "A″ (∥ b)", "relative_intensity": 0, "raman_active": true, "kinetic_energy": "N 72%, O 15%", "motion": "bends C₄H₂O₆N₅ groups"}, {"frequency_cm-1": 757, "symmetry": "A′ (⊥ b)", "relative_intensity": 4, "raman_active": true, "kinetic_energy": "O 56%, C 19%, N 18%", "motion": "bends C₄H₂O₆N₅ groups"}, {"frequency_cm-1": 758, "symmetry": "A″ (∥ b)", "relative_intensity": 5, "raman_active": true, "kinetic_energy": "O 56%, C 18%, N 18%", "motion": "bends C₄H₂O₆N₅ groups"}, {"frequency_cm-1": 788, "symmetry": "A″ (∥ b)", "relative_intensity": 0, "raman_active": true, "kinetic_energy": "O 65%, C 19%", "motion": "bends C₄H₂O₆N₅ groups"}, {"frequency_cm-1": 790, "symmetry": "A′ (⊥ b)", "relative_intensity": 0, "raman_active": true, "kinetic_energy": "O 64%, C 20%", "motion": "bends C₄H₂O₆N₅ groups"}, {"frequency_cm-1": 816, "symmetry": "A″ (∥ b)", "relative_intensity": 0, "raman_active": true, "kinetic_energy": "C 82%", "motion": "bends C₄H₂O₆N₅ groups"}, {"frequency_cm-1": 817, "symmetry": "A′ (⊥ b)", "relative_intensity": 0, "raman_active": true, "kinetic_energy": "C 82%", "motion": "bends C₄H₂O₆N₅ groups"}, {"frequency_cm-1": 834, "symmetry": "A′ (⊥ b)", "relative_intensity": 2, "raman_active": true, "kinetic_energy": "O 65%, N 23%", "motion": "bends C₄H₂O₆N₅ groups"}, {"frequency_cm-1": 840, "symmetry": "A″ (∥ b)", "relative_intensity": 0, "raman_active": true, "kinetic_energy": "O 65%, N 23%", "motion": "bends C₄H₂O₆N₅ groups"}, {"frequency_cm-1": 895, "symmetry": "A′ (⊥ b)", "relative_intensity": 0, "raman_active": true, "kinetic_energy": "H 69%, C 28%", "motion": "bends C₄H₂O₆N₅ groups"}, {"frequency_cm-1": 895, "symmetry": "A″ (∥ b)", "relative_intensity": 0, "raman_active": true, "kinetic_energy": "H 69%, C 28%", "motion": "bends C₄H₂O₆N₅ groups"}, {"frequency_cm-1": 997, "symmetry": "A′ (⊥ b)", "relative_intensity": 2, "raman_active": true, "kinetic_energy": "H 83%", "motion": "bends C₄H₂O₆N₅ groups"}, {"frequency_cm-1": 998, "symmetry": "A″ (∥ b)", "relative_intensity": 10, "raman_active": true, "kinetic_energy": "H 90%", "motion": "bends C₄H₂O₆N₅ groups"}, {"frequency_cm-1": 1000, "symmetry": "A′ (⊥ b)", "relative_intensity": 6, "raman_active": true, "kinetic_energy": "N 43%, C 28%", "motion": "bends C₄H₂O₆N₅ groups"}, {"frequency_cm-1": 1005, "symmetry": "A″ (∥ b)", "relative_intensity": 4, "raman_active": true, "kinetic_energy": "N 48%, C 31%", "motion": "bends C₄H₂O₆N₅ groups"}, {"frequency_cm-1": 1026, "symmetry": "A″ (∥ b)", "relative_intensity": 0, "raman_active": true, "kinetic_energy": "N 73%, C 18%"}, {"frequency_cm-1": 1026, "symmetry": "A′ (⊥ b)", "relative_intensity": 0, "raman_active": true, "kinetic_energy": "N 74%, C 17%"}, {"frequency_cm-1": 1090, "symmetry": "A′ (⊥ b)", "relative_intensity": 3, "raman_active": true, "kinetic_energy": "N 48%, H 24%, C 19%"}, {"frequency_cm-1": 1093, "symmetry": "A″ (∥ b)", "relative_intensity": 0, "raman_active": true, "kinetic_energy": "N 49%, H 24%, C 19%"}, {"frequency_cm-1": 1151, "symmetry": "A′ (⊥ b)", "relative_intensity": 18, "raman_active": true, "kinetic_energy": "O 55%, C 23%, N 20%", "motion": "stretches N–O"}, {"frequency_cm-1": 1156, "symmetry": "A″ (∥ b)", "relative_intensity": 19, "raman_active": true, "kinetic_energy": "O 56%, C 26%, N 17%", "motion": "stretches N–O"}, {"frequency_cm-1": 1199, "symmetry": "A″ (∥ b)", "relative_intensity": 15, "raman_active": true, "kinetic_energy": "N 31%, H 26%, C 25%"}, {"frequency_cm-1": 1204, "symmetry": "A′ (⊥ b)", "relative_intensity": 6, "raman_active": true, "kinetic_energy": "C 28%, N 27%, H 23%"}, {"frequency_cm-1": 1245, "symmetry": "A′ (⊥ b)", "relative_intensity": 10, "raman_active": true, "kinetic_energy": "N 45%, C 29%"}, {"frequency_cm-1": 1245, "symmetry": "A″ (∥ b)", "relative_intensity": 9, "raman_active": true, "kinetic_energy": "N 44%, C 35%"}, {"frequency_cm-1": 1264, "symmetry": "A′ (⊥ b)", "relative_intensity": 20, "raman_active": true, "kinetic_energy": "C 52%, H 22%, N 21%", "motion": "stretches C–N"}, {"frequency_cm-1": 1276, "symmetry": "A″ (∥ b)", "relative_intensity": 16, "raman_active": true, "kinetic_energy": "C 44%, H 26%, N 19%"}, {"frequency_cm-1": 1285, "symmetry": "A′ (⊥ b)", "relative_intensity": 16, "raman_active": true, "kinetic_energy": "N 44%, C 40%"}, {"frequency_cm-1": 1289, "symmetry": "A″ (∥ b)", "relative_intensity": 24, "raman_active": true, "kinetic_energy": "C 46%, N 45%", "motion": "stretches C–N antisymmetrically"}, {"frequency_cm-1": 1350, "symmetry": "A′ (⊥ b)", "relative_intensity": 0, "raman_active": true, "kinetic_energy": "N 61%, O 29%", "motion": "stretches N–O"}, {"frequency_cm-1": 1352, "symmetry": "A″ (∥ b)", "relative_intensity": 2, "raman_active": true, "kinetic_energy": "N 64%, O 31%", "motion": "stretches N–O"}, {"frequency_cm-1": 1377, "symmetry": "A′ (⊥ b)", "relative_intensity": 2, "raman_active": true, "kinetic_energy": "C 45%, N 32%, H 17%", "motion": "stretches C–N antisymmetrically"}, {"frequency_cm-1": 1380, "symmetry": "A″ (∥ b)", "relative_intensity": 0, "raman_active": true, "kinetic_energy": "C 49%, N 28%, H 18%", "motion": "stretches C–N antisymmetrically"}, {"frequency_cm-1": 1409, "symmetry": "A″ (∥ b)", "relative_intensity": 0, "raman_active": true, "kinetic_energy": "N 31%, H 29%, C 26%"}, {"frequency_cm-1": 1413, "symmetry": "A′ (⊥ b)", "relative_intensity": 2, "raman_active": true, "kinetic_energy": "N 40%, C 31%, H 21%"}, {"frequency_cm-1": 1434, "symmetry": "A″ (∥ b)", "relative_intensity": 1, "raman_active": true, "kinetic_energy": "N 59%, C 27%", "motion": "stretches C–N"}, {"frequency_cm-1": 1450, "symmetry": "A′ (⊥ b)", "relative_intensity": 2, "raman_active": true, "kinetic_energy": "N 45%, C 24%, H 23%", "motion": "stretches C–N"}, {"frequency_cm-1": 1458, "symmetry": "A′ (⊥ b)", "relative_intensity": 3, "raman_active": true, "kinetic_energy": "N 55%, C 24%, O 21%", "motion": "stretches N–O antisymmetrically"}, {"frequency_cm-1": 1472, "symmetry": "A″ (∥ b)", "relative_intensity": 0, "raman_active": true, "kinetic_energy": "N 55%, O 20%, C 18%", "motion": "stretches N–O antisymmetrically"}, {"frequency_cm-1": 1498, "symmetry": "A′ (⊥ b)", "relative_intensity": 0, "raman_active": true, "kinetic_energy": "C 57%, N 23%"}, {"frequency_cm-1": 1500, "symmetry": "A″ (∥ b)", "relative_intensity": 0, "raman_active": true, "kinetic_energy": "C 60%, N 27%", "motion": "stretches C–N"}, {"frequency_cm-1": 1515, "symmetry": "A′ (⊥ b)", "relative_intensity": 18, "raman_active": true, "kinetic_energy": "N 43%, C 41%", "motion": "stretches C–N"}, {"frequency_cm-1": 1520, "symmetry": "A″ (∥ b)", "relative_intensity": 2, "raman_active": true, "kinetic_energy": "C 51%, H 19%, N 19%"}, {"frequency_cm-1": 1542, "symmetry": "A′ (⊥ b)", "relative_intensity": 8, "raman_active": true, "kinetic_energy": "N 40%, C 38%"}, {"frequency_cm-1": 1549, "symmetry": "A″ (∥ b)", "relative_intensity": 0, "raman_active": true, "kinetic_energy": "N 54%, C 30%"}, {"frequency_cm-1": 1720, "symmetry": "A′ (⊥ b)", "relative_intensity": 27, "raman_active": true, "kinetic_energy": "C 66%, O 30%", "motion": "stretches C–O"}, {"frequency_cm-1": 1735, "symmetry": "A″ (∥ b)", "relative_intensity": 3, "raman_active": true, "kinetic_energy": "C 64%, O 30%", "motion": "stretches C–O"}, {"frequency_cm-1": 2854, "symmetry": "A′ (⊥ b)", "relative_intensity": 97, "raman_active": true, "kinetic_energy": "H 93%", "motion": "stretches O–H"}, {"frequency_cm-1": 2866, "symmetry": "A″ (∥ b)", "relative_intensity": 100, "raman_active": true, "kinetic_energy": "H 93%", "motion": "stretches O–H"}, {"frequency_cm-1": 3253, "symmetry": "A′ (⊥ b)", "relative_intensity": 1, "raman_active": true, "kinetic_energy": "H 91%", "motion": "stretches C–H"}, {"frequency_cm-1": 3253, "symmetry": "A″ (∥ b)", "relative_intensity": 2, "raman_active": true, "kinetic_energy": "H 91%", "motion": "stretches C–H"}]}, "ground_state": {"method": "r²SCAN+rVV10", "program": "dft", "energy_above_hull_meV_per_atom": 517, "magnetic_order": "none"}, "notes_on_the_results": {"notes": ["The second strongest line, at 2854 cm⁻¹, is 97% as strong as the strongest, so a small error could make them change places.", "The Born charges, as means over directions and each element's atoms, are 1.38 for Rb, 0.49 for C, −1.17 for O, 0.49 for N and 0.59 for H. A line's dipole needn't follow from the mean Born charges, since their principal values run from −1.97 to 2.70 for C, from −2.79 to −0.39 for O, from −0.95 to 3.59 for N and from 0.14 to 2.26 for H.", "A proton lies in a short hydrogen bond, which harmonic vibrations describe poorly."]}, "run_times": {"this_property": ["r²SCAN+rVV10 finite-difference Γ-point phonons with their ground state (36 atoms, 24 k-points): 17 min on 16 vCPUs (Intel Xeon).", "r²SCAN DFPT permittivity and Born charges with their ground state (36 atoms, 24 k-points, further k-points of its own for the field's response): 19 s on 16 vCPUs (Intel Xeon).", "Together these used 4.5 vCPU-hours."]}}